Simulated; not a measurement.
{"formula": "H2Te2S4", "space_group": "P1", "property": "spin–orbit splittings at the band edges", "method": {"name": "r²SCAN with spin–orbit coupling", "program": "dft", "known_error": "In our tests on 11 semiconductors with no atom heavier than tellurium, r²SCAN's split-off energies were typically 5% under the measured ones (in Carrier and Wei, arXiv:cond-mat/0403409), while its gaps are usually too narrow, and its spin splittings have had only one test against measurement (Sakano et al., arXiv:1205.3005)."}, "notes": ["The bands, and so the gap, were made self-consistent with spin–orbit coupling, with no atom moved.", "The ground state's gap with the coupling is from another run, whose band edges were sought in another way.", "Coordinates of k are in the reciprocal axes of the conventional cell."], "caution": "The crystal's structure or ground state is in some doubt; see the notes after the results.", "structure": {"cell": {"a": 4.001, "b": 6.859, "c": 7.21, "alpha": 71.69, "beta": 88.65, "gamma": 73.63}, "sites": [["H", "1a", 0, 0, 0], ["H", "1a", 0.2953, 0.566, 0.4308], ["Te", "1a", 0.4416, 0.3129, 0.1135], ["Te", "1a", 0.5105, 0.7931, 0.645], ["S", "1a", -0.004, 1.0463, 0.6706], ["S", "1a", 0.2945, 0.4876, 0.6284], ["S", "1a", 0.6667, 0.624, 1.0066], ["S", "1a", 0.9734, 0.0106, 0.187]], "relaxed_in": "r²SCAN+rVV10", "starting_structure": "a calculated one from the Open Quantum Materials Database"}, "values": {"r²SCAN_gap_without_the_coupling_eV": 1.44, "r²SCAN_gap_with_the_coupling_eV": 1.39, "valence_top_at": "near k = (0.12, 0.17, −0.42)", "conduction_bottom_at": "near k = (0.02, 0.46, 0.12)", "valence_spin_splitting_meV": 66, "conduction_spin_splitting_meV": 97, "conduction_spin_splitting_coefficient_α_eV_Å": 0.51}, "ground_state": {"method": "r²SCAN+rVV10", "program": "dft", "energy_above_hull_meV_per_atom": 68, "magnetic_order": "none"}, "notes_on_the_results": {"notes": ["Without the coupling, neither edge is a threefold level that lies clear of the other bands, so no split-off energy is given.", "Spins at the valence edge: the band's two branches lie 66 meV apart, with their spins roughly along [2 −1 0]. The edge is a valley away from the k-points at which time reversal makes them meet, so it has no linear coefficient. Of such points the band comes nearest to the edge at the zone-boundary point k = (0, 0, 0.5), 15 meV lower, near which its branches part by 2αk, with α of 0.25 eV Å roughly along [1 2 −2], 0.16 along [3 1 2], and next to nothing at right angles to both.", "Spins at the conduction edge: the band's two branches lie 97 meV apart. The edge lies 0.144 Å⁻¹ from the zone-boundary point k = (0, 0.5, 0), where time reversal makes them meet, and 40 meV lower than the band there. Near that point they part by 2αk, with a linear coefficient α of 0.51 eV Å roughly along [2 −1 1], 0.26 roughly along [1 −2 −3], and 0.05 at right angles to both. The spins mix Rashba's pattern with a radial one. Their component along any one axis makes up at most 79% of their squared length, with each direction of k weighted by its splitting squared. Rashba's pattern makes up 65% of the spins' squared length, with the same weights.", "The remaining notes are on the crystal's structure and ground state.", "The crystal's relaxation moved far from the starting structure.", "In our tests on crystals of molecules, so narrow a gap in r²SCAN+rVV10 was typically 25 to 40% narrower than HSE06's, which may itself be too narrow."]}, "run_times": {"this_property": ["r²SCAN single point (8 atoms, 72 k-points): 21 s on 4 vCPUs (Intel Xeon).", "r²SCAN single point (8 atoms, 270 k-points): 18 s on 16 vCPUs (Intel Xeon).", "r²SCAN single point with band energies (8 atoms, 72 k-points, bands at 185 k-points): 12 s on 16 vCPUs (Intel Xeon).", "r²SCAN single point with band energies, 2 runs (8 atoms, 72 k-points): 10 s (bands at 15 k-points) and 32 s (bands at 44 k-points) on 4 vCPUs (Intel Xeon).", "r²SCAN+SOC single point with band energies (8 atoms, 72 k-points, with a search for the band edges over many further k-points): 21 s on 16 vCPUs (Intel Xeon).", "Together these used 18 vCPU-minutes."]}}